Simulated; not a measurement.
{"formula": "SiC", "crystal": "4H-SiC", "space_group": "P6_3mc", "property": "how much a point defect lowers the lattice thermal conductivity", "of": {"defect": "S on C's site", "site": "2b (0.3333, 0.6667, 0.4381)", "charge": 2, "unpaired_electrons": 0, "guest's_distance_from_that_site_in_r²SCAN_Å": 0.01, "masses_amu": {"S": 32.1, "C": 12.0}, "1e20_per_cm3_as_percent_of_the_atoms": 0.1}, "series": ["Defects on C's site in 4H-SiC, at a charge of +2, as scatterers of heat", "S on C's site in 4H-SiC, at each charge, as a scatterer of heat", "S on C's site in different crystals, at a charge of +2, as a scatterer of heat"], "method": {"programs": "VASP 6.6.1 for the forces, phono3py 4.13 for three-phonon scattering and the Boltzmann equation, FourPhonon 1.3 for four-phonon scattering, and our own scripts for the sum over the three lowest branches, isotope scattering (by Tamura's formula), relaxations, force constants and T-matrix", "steps": ["The defect's spin and starting structure were taken from a separate search of ours in VASP, among several structures.", "It was relaxed in r²SCAN in supercells of 72 and 256 sites, and from r²SCAN's structure in HSE06 and in PBEsol in 72, each at that method's own lattice constants, in a uniform background charge. Since one k-point can distort a defect in the small supercell, r²SCAN relaxed it there with 3 symmetric ones, and the force that one alone then leaves was taken out of the other two methods' relaxations. Its distances and stretching constants are given for the large supercell in r²SCAN, and for the small one in the other two.", "In each of those, force constants were calculated for the guest and its first neighbours, and for any far-moved or spin-bearing atoms and their neighbours, by moves of ±0.02 Å, with symmetry used for equivalent atoms. In r²SCAN's small supercell that was done for the nearest 17 atoms, out to about the second neighbours, and every method takes the outer ones' part from there. HSE06 and PBEsol take the change from the small supercell to the large one from r²SCAN. Further out, to about 8 Å, the change in the force constants comes from the defect's strain and the pure crystal's third-order constants.", "Each phonon's rate of scattering is the T-matrix's, which holds to all orders for one defect in an endless crystal (after Mingo and others, 2010). It's averaged over the defect's orientations, multiplied by the concentration, and added to the phonon's other rates. A rate that is given for a frequency is a weighted mean over the phonons within about 12% of it, each scaled to it as the fourth power (or within about 20% and as the square, for the pure crystal's). So near a sharp resonance it can be far from the rate at that very frequency. Mass and bonds interfere, so their separate parts don't add up to the whole. A resonance here is a frequency at which one scattering channel's phase shift rises through an odd multiple of π/2, where that channel scatters as strongly as it can. It may be sharp or very broad, and is counted only if the shift goes on by at least 0.1π before it falls back. The shifts are found with the crystal's spectrum smoothed over about 0.2% of its highest frequency, so a resonance that needs a sharper feature of that spectrum, such as a flat band's edge, isn't counted. In 200 tests on coarser grids of frequencies and wavevectors, 96% gave the same result within 3%. In the others the lowest resonance moved by up to 60%, or was found on only one grid.", "The pure crystal was relaxed in each method, at 0 K and with no thermal expansion. HSE06's was relaxed in r²SCAN with the hybrid's change in the forces and stress added, as found in a supercell of 72 atoms.", "Its harmonic force constants come from moving each atom by ±0.02 Å, in r²SCAN in a supercell of 256 atoms. HSE06's and PBEsol's are those, plus the method's own difference from r²SCAN in 72 atoms. Each supercell has one k-point, away from Γ, and a cutoff of 420 eV. The dipoles' long-range part has VASP's Born charges in PBEsol, and the electronic permittivity in r²SCAN from our DFT code. It's multiplied by 1.02 in HSE06 and 0.92 in PBEsol, as fitted to their distant force constants.", "Its third- and fourth-order constants were fitted to the forces in small, randomly shaken supercells, in r²SCAN and in PBEsol. HSE06 has no fit of its own. It takes r²SCAN's, with the third order multiplied by 1.03, the ratio of the two methods' cubic forces in one shaken supercell.", "The conductivity is the lattice's alone, with three-phonon, four-phonon and natural isotope scattering, and is a mean over directions unless one is named. Relaxation times were summed over a mesh of 3,703 wavevectors, except in the three lowest branches, which our own script summed over 6,000 distinct ones that crowd towards Γ. There the three- and four-phonon rates are interpolated, with the three-phonon ones near Γ calculated on meshes two and four times as fine. For longer waves than were calculated, both are taken to fall as the square of the frequency. What the full solution of the Boltzmann equation adds to the relaxation times' result was taken from a mesh of 1,125 wavevectors, and the tunnelling between branches was added."], "known_error": "This method missed our pass mark against measurements at 300 K. For 11 impurities that give few free carriers, r²SCAN's added thermal resistivity is typically off by a factor of 1.6, either way, where the mark was 1.5. The worst three are off by 2.5 to 3, and the conductivity itself typically by 22%. Of 21 pairs of their samples that differ clearly, 15 are in the right order. A twelfth impurity gave no result. It's much worse for dopants that give free carriers. For five in Si, 3C-SiC and GaN, the measured added resistivity is typically four times r²SCAN's, and can be far more, probably because the carriers' own scattering is left out. So these values aren't those of a crystal with that many free carriers. The change in the force constants is cut off beyond the nearest atoms, in every method alike. Against r²SCAN's own forces for a frozen sound wave, on ten dopants, that put the bonds' part of the scattering off by about 10% in the middle of the acoustic band, and by a typical factor of 1.5 (2.7 at worst) at the lowest frequencies tested, either way. Against published calculations of 12 defects, r²SCAN's added resistivity is within 40% for nine. For three shallow dopants it's about two to four times smaller than theirs, which we haven't explained."}, "results": {"r²SCAN": {"mean_conductivity_at_300_K_without_free_carriers_W_per_m_K": {"pure": 412, "1e17 per cm³": 412, "1e18 per cm³": 407, "1e19 per cm³": 376, "1e20 per cm³": 269, "1e21 per cm³": 136}, "defects_per_cm3_that_lower_it_by": {"a tenth": 1.2e+19, "half": 2.8e+20}, "with_1e20_defects_per_cm3": {"fall_at_300_K_percent": 35, "added_thermal_resistivity_at_300_K_m_K_per_kW": 1.3, "conductivity_at_300_K_with_part_of_the_scattering_W_per_m_K": {"the change of mass alone": 327, "the change of the bonds alone": 316}, "other_conductivities_W_per_m_K": {"across c, at 300 K": {"pure": 438, "with_defects": 278}, "along c, at 300 K": {"pure": 360, "with_defects": 252}, "at 200 K": {"pure": 898, "with_defects": 518}, "at 400 K": {"pure": 260, "with_defects": 183}, "at 600 K": {"pure": 150, "with_defects": 115}, "with boundaries that limit free paths to 20 nm, at 300 K": {"pure": 32.1, "with_defects": 26.1}, "with boundaries that limit free paths to 100 nm, at 300 K": {"pure": 93.8, "with_defects": 60.7}, "with boundaries that limit free paths to 1000 nm, at 300 K": {"pure": 233, "with_defects": 133}}, "below_which_half_of_the_heat_is_carried_by_relaxation_times_at_300_K": {"frequency_THz": {"pure": 5.1}, "free_path_nm": {"pure": 700}}, "mean_scattering_rates_of_phonons_at_300_K_per_ns": {"2 THz": {"by_the_defects": 0.068, "by_their_mass_alone": 0.037, "by_their_bonds_alone": 0.031, "in_the_pure_crystal": 1.9}, "3 THz": {"by_the_defects": 0.38, "by_their_mass_alone": 0.2, "by_their_bonds_alone": 0.17, "in_the_pure_crystal": 6.6}, "4 THz": {"by_the_defects": 1.4, "by_their_mass_alone": 0.71, "by_their_bonds_alone": 0.63, "in_the_pure_crystal": 6.6}, "6 THz": {"by_the_defects": 19, "by_their_mass_alone": 5.2, "by_their_bonds_alone": 5.2, "in_the_pure_crystal": 22}, "8 THz": {"by_the_defects": 140, "by_their_mass_alone": 32, "by_their_bonds_alone": 57, "in_the_pure_crystal": 30}, "12 THz": {"by_the_defects": 62, "by_their_mass_alone": 18, "by_their_bonds_alone": 51, "in_the_pure_crystal": 100}}}, "lowest_resonance": "none up to 13 THz, below which over 90% of the pure crystal's heat is carried", "the_guest's_neighbours": [{"to": "3 Si", "distance_Å": 2.18, "stretching_constant_eV_per_Å2": 8.3}, {"to": "1 Si", "distance_Å": 2.2, "stretching_constant_eV_per_Å2": 7.7}], "C's_neighbours_in_the_pure_crystal": [{"to": "3 Si", "distance_Å": 1.88, "stretching_constant_eV_per_Å2": 10.3}, {"to": "1 Si", "distance_Å": 1.89, "stretching_constant_eV_per_Å2": 9.6}], "principal_stiffnesses_against_moving_that_atom_alone_eV_per_Å2": {"S": [19.5, 19.8, 19.8], "C in the pure crystal": [25.0, 25.5, 25.5]}}, "HSE06": {"mean_conductivity_at_300_K_without_free_carriers_W_per_m_K": {"pure": 454, "1e17 per cm³": 453, "1e18 per cm³": 448, "1e19 per cm³": 411, "1e20 per cm³": 286, "1e21 per cm³": 140}, "defects_per_cm3_that_lower_it_by": {"a tenth": 1.1e+19, "half": 2.4e+20}, "with_1e20_defects_per_cm3": {"fall_at_300_K_percent": 37, "added_thermal_resistivity_at_300_K_m_K_per_kW": 1.3, "conductivity_at_300_K_with_part_of_the_scattering_W_per_m_K": {"the change of mass alone": 356, "the change of the bonds alone": 339}, "other_conductivities_W_per_m_K": {"across c, at 300 K": {"pure": 482, "with_defects": 295}, "along c, at 300 K": {"pure": 396, "with_defects": 268}, "at 200 K": {"pure": 973, "with_defects": 537}, "at 400 K": {"pure": 287, "with_defects": 197}, "at 600 K": {"pure": 165, "with_defects": 125}, "with boundaries that limit free paths to 20 nm, at 300 K": {"pure": 33.0, "with_defects": 26.7}, "with boundaries that limit free paths to 100 nm, at 300 K": {"pure": 98.2, "with_defects": 62.6}, "with boundaries that limit free paths to 1000 nm, at 300 K": {"pure": 251, "with_defects": 139}}, "below_which_half_of_the_heat_is_carried_by_relaxation_times_at_300_K": {"frequency_THz": {"pure": 5.1}, "free_path_nm": {"pure": 820}}, "mean_scattering_rates_of_phonons_at_300_K_per_ns": {"2 THz": {"by_the_defects": 0.071, "by_their_mass_alone": 0.037, "by_their_bonds_alone": 0.034, "in_the_pure_crystal": 1.8}, "3 THz": {"by_the_defects": 0.4, "by_their_mass_alone": 0.2, "by_their_bonds_alone": 0.19, "in_the_pure_crystal": 6.0}, "4 THz": {"by_the_defects": 1.6, "by_their_mass_alone": 0.72, "by_their_bonds_alone": 0.68, "in_the_pure_crystal": 5.9}, "6 THz": {"by_the_defects": 23, "by_their_mass_alone": 5.3, "by_their_bonds_alone": 5.7, "in_the_pure_crystal": 20}, "8 THz": {"by_the_defects": 140, "by_their_mass_alone": 32, "by_their_bonds_alone": 67, "in_the_pure_crystal": 30}, "12 THz": {"by_the_defects": 63, "by_their_mass_alone": 18, "by_their_bonds_alone": 51, "in_the_pure_crystal": 91}}}, "lowest_resonance": "none up to 13 THz, below which over 90% of the pure crystal's heat is carried", "the_guest's_neighbours": [{"to": "3 Si", "distance_Å": 2.16, "stretching_constant_eV_per_Å2": 9.5}, {"to": "1 Si", "distance_Å": 2.19, "stretching_constant_eV_per_Å2": 8.4}], "C's_neighbours_in_the_pure_crystal": [{"to": "3 Si", "distance_Å": 1.88, "stretching_constant_eV_per_Å2": 10.8}, {"to": "1 Si", "distance_Å": 1.89, "stretching_constant_eV_per_Å2": 10.1}], "principal_stiffnesses_against_moving_that_atom_alone_eV_per_Å2": {"S": [20.0, 20.3, 20.3], "C in the pure crystal": [25.8, 26.3, 26.3]}}, "PBEsol": {"mean_conductivity_at_300_K_without_free_carriers_W_per_m_K": {"pure": 415, "1e17 per cm³": 414, "1e18 per cm³": 410, "1e19 per cm³": 377, "1e20 per cm³": 261, "1e21 per cm³": 126}, "defects_per_cm3_that_lower_it_by": {"a tenth": 1.1e+19, "half": 2.3e+20}, "with_1e20_defects_per_cm3": {"fall_at_300_K_percent": 37, "added_thermal_resistivity_at_300_K_m_K_per_kW": 1.4, "conductivity_at_300_K_with_part_of_the_scattering_W_per_m_K": {"the change of mass alone": 329, "the change of the bonds alone": 311}, "other_conductivities_W_per_m_K": {"across c, at 300 K": {"pure": 440, "with_defects": 269}, "along c, at 300 K": {"pure": 363, "with_defects": 246}, "at 200 K": {"pure": 888, "with_defects": 483}, "at 400 K": {"pure": 262, "with_defects": 181}, "at 600 K": {"pure": 151, "with_defects": 115}, "with boundaries that limit free paths to 20 nm, at 300 K": {"pure": 31.6, "with_defects": 25.5}, "with boundaries that limit free paths to 100 nm, at 300 K": {"pure": 92.0, "with_defects": 58.8}, "with boundaries that limit free paths to 1000 nm, at 300 K": {"pure": 230, "with_defects": 129}}, "below_which_half_of_the_heat_is_carried_by_relaxation_times_at_300_K": {"frequency_THz": {"pure": 4.9}, "free_path_nm": {"pure": 850}}, "mean_scattering_rates_of_phonons_at_300_K_per_ns": {"2 THz": {"by_the_defects": 0.085, "by_their_mass_alone": 0.043, "by_their_bonds_alone": 0.041, "in_the_pure_crystal": 2.2}, "3 THz": {"by_the_defects": 0.5, "by_their_mass_alone": 0.24, "by_their_bonds_alone": 0.23, "in_the_pure_crystal": 6.0}, "4 THz": {"by_the_defects": 2.0, "by_their_mass_alone": 0.85, "by_their_bonds_alone": 0.85, "in_the_pure_crystal": 5.8}, "6 THz": {"by_the_defects": 45, "by_their_mass_alone": 7.0, "by_their_bonds_alone": 8.3, "in_the_pure_crystal": 23}, "8 THz": {"by_the_defects": 120, "by_their_mass_alone": 35, "by_their_bonds_alone": 85, "in_the_pure_crystal": 35}, "12 THz": {"by_the_defects": 58, "by_their_mass_alone": 17, "by_their_bonds_alone": 44, "in_the_pure_crystal": 100}}}, "lowest_resonance": {"frequency_THz": 7.3}, "the_guest's_neighbours": [{"to": "3 Si", "distance_Å": 2.17, "stretching_constant_eV_per_Å2": 9.0}, {"to": "1 Si", "distance_Å": 2.19, "stretching_constant_eV_per_Å2": 8.0}], "C's_neighbours_in_the_pure_crystal": [{"to": "3 Si", "distance_Å": 1.88, "stretching_constant_eV_per_Å2": 10.4}, {"to": "1 Si", "distance_Å": 1.9, "stretching_constant_eV_per_Å2": 9.7}], "principal_stiffnesses_against_moving_that_atom_alone_eV_per_Å2": {"S": [18.3, 18.5, 18.5], "C in the pure crystal": [23.9, 24.5, 24.5]}}}, "agreement": "At 300 K, 1e20 of these defects per cm³ lower the mean conductivity by 35% in r²SCAN, 37% in HSE06 and 37% in PBEsol. So the methods agree closely on the added resistivity, whose largest value is 1.10 times the smallest. Beside that of the C that it replaces, the guest's mean stiffness is 22% lower in r²SCAN, 23% lower in HSE06 and 24% lower in PBEsol. In every method the changes of mass and of the bonds scatter about equally. The lowest resonance is at 7.3 THz in PBEsol, but r²SCAN and HSE06 have none in the range that was searched.", "structure": {"host": {"cell_in_Å": {"r²SCAN": {"a": 3.076, "c": 10.071}, "HSE06": {"a": 3.069, "c": 10.048}, "PBEsol": {"a": 3.079, "c": 10.08}}, "sites_in_r²SCAN": [["Si", "2a", 0.0, 0.0, 0.0], ["Si", "2b", 0.3333, 0.6667, 0.25], ["C", "2a", 0.0, 0.0, 0.1874], ["C", "2b", 0.3333, 0.6667, 0.4381]], "starting_structure": "a calculated one from the Alexandria database"}, "the_guest's_place_in_r²SCAN_as_fractions_of_the_cell": [0.333, 0.667, 0.437], "nearby_atoms_in_r²SCAN_in_Å_from_the_guest_with_x_along_a_and_y_in_the_plane_of_a_and_b": [["S", 0.0, 0.0, 0.0], ["Si", 0.0, -2.05, 0.73], ["Si", -1.77, 1.03, 0.73], ["Si", 1.77, 1.03, 0.73], ["Si", 0.0, 0.0, -2.2], ["C", -3.1, 0.0, 0.0], ["C", -1.55, -2.69, 0.0], ["C", -1.55, 2.69, 0.0], ["C", 1.56, -2.69, 0.0], ["C", 3.11, 0.0, 0.0], ["C", 1.55, 2.69, 0.0], ["C", 0.0, -1.8, -2.55], ["C", 0.0, -1.79, 2.55], ["C", -1.56, 0.9, -2.55], ["C", -1.55, 0.9, 2.55], ["C", 1.56, 0.9, -2.55], ["C", 1.55, 0.9, 2.55]]}, "notes": {"on all the methods": ["These values are for this defect alone, spread at random, with no clusters or precipitates. The higher concentrations may be far more than the crystal can dissolve.", "A charged defect comes with free carriers or with other defects that balance its charge, and their own scattering is left out, as is any heat that carriers conduct. For a shallow dopant, the free carriers can scatter more than the dopant does.", "The charge's pull on the ions is included only within the supercell. In 16 tests in r²SCAN, carrying it on to 11 Å by Coulomb's law typically raised the added resistivity by about 10% (from −4 to +21%), so it's probably a little low here, unless other charges screen that pull. The rates at the lowest frequencies typically rose by half, and at most nearly threefold, while some others fell. In 56 more tests it moved the lowest resonance by over 10% in about a tenth, and at most by a factor of two.", "Spin–orbit coupling is left out.", "In r²SCAN, the added resistivity at 1e20 per cm³ changes by 1.9% without the finest mesh of wavevectors, by relaxation times, and by under 0.1% if the second neighbours' own force constants come from the strain alone.", "The pure crystal's own force constants and scattering rates were calculated once beforehand, in 392 core-hours, which the runs below leave out.", "VASP prints its BRMIX warning once in a charged cell's first, rough run, since that starts from neutral atoms' density. That one is harmless."]}, "run_times": ["r²SCAN relaxation in VASP, 2 runs (72 to 256 atoms): 320 to 1,189 s each on 32 vCPUs (AMD EPYC).", "r²SCAN relaxation in VASP (72 atoms): 48 s on 16 vCPUs (AMD EPYC).", "r²SCAN force constants in VASP (72 atoms): 1,048 s on 16 vCPUs (AMD EPYC).", "the change in the force constants, and the supercell's stability, 4 runs: 1 to 2 s each on 4 vCPUs (AMD EPYC, Intel Xeon).", "r²SCAN force constants in VASP, 3 runs (256 atoms): 1,834 to 2,004 s each on 32 vCPUs (AMD EPYC).", "the T-matrix, and the Boltzmann equation in phono3py, 3 runs: 274 to 319 s each on 16 vCPUs (AMD EPYC, Intel Xeon).", "the scattering's phase shifts, for any resonances, 3 runs: 74 to 78 s each on 16 vCPUs (AMD EPYC, Intel Xeon).", "HSE06 relaxation in VASP (72 atoms): 230 s on 16 vCPUs (AMD EPYC).", "HSE06 force constants in VASP (72 atoms): 1,198 s on 16 vCPUs (AMD EPYC).", "PBEsol relaxation in VASP (72 atoms): 35 s on 16 vCPUs (Intel Xeon).", "PBEsol force constants in VASP (72 atoms): 195 s on 16 vCPUs (Intel Xeon)."]}